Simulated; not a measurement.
{"material": "amorphous SiO₂/largely crystalline HfO₂ with an oxide layer of 75% Pb and 25% Ta", "family": "dipole layers between amorphous silica and largely crystalline hafnia", "design": {"dopant": "Pb", "codopant": "Ta", "share": 25}, "added_cations_1e14_per_cm2": {"Pb": 5.44, "Ta": 1.81}, "method": "Learned potentials made this structure. NEP89 quenched the two films, and PET-MAD relaxed them, and then, with every mass set to 25 u, melted the middle of the stack at 5000 K, held it at 3200 K for 4.5 ps, cooled it to 1400 K in 9 ps and then to 100 K, and relaxed it. r²SCAN at 500 eV (PAW, Γ point, dipole correction) then relaxed it for up to 12 steps, towards 0.12 eV/Å. Atoms tagged 0 stayed where the potentials put them, and those tagged 2 moved as one body. The undoped stacks' and crystalline oxides' values were calculated beforehand in the DFT code, with the same PAW files. A threshold shift is the vacuum step of a blank, which is the same stack with a layer of HfO₂, less this stack's.", "check_against_measurements": "This method missed its check: for six elements, differences between mean shifts were 0.32 V off, where 0.25 was allowed and predicting no change gives 0.44. That supports a large change's direction, and not its size. The other quantities are unchecked. No measured shift was compared for Pb.", "limits": "There is no silicon channel, gate metal or fixed charge, and the layer was put at the interface by hand. The potentials have no explicit long-range electrostatics. PET-MAD's energies favour large dipoles more than r²SCAN's do, so it probably exaggerates differences between layers. The slab's free faces can set its gap. The melt's height is fixed by an assumed volume for each oxide, which the added thickness mostly repeats.", "note": "This is one small glass. Its step scatters from glass to glass by 0.6 to 1.2 V, depending on the layer, so only the mean of many is a prediction. A state's shares are as the DFT code divides it among the atoms, and another division would give other shares.", "zero_of_the_shifts": "The blank only adds HfO₂ to HfO₂, which should shift nothing, yet its vacuum step lies 0.26 ± 0.05 V from that of the stack with no layer, for an unknown cause. So the zero of these shifts is unsure by about that much, and those from the blank were mostly more negative than the measured ones.", "threshold_shift_of_all_cells_V": {"mean": -0.718, "standard_error": 0.073, "cells": 128, "mean_from_the_stack_with_no_layer": -0.453}, "r2SCAN": {"vacuum_step_hafnia_less_silica_eV": -0.652, "slab_gap_eV": 3.761, "highest_filled_state_shares": {"O": 0.79, "Si": 0.01, "Hf": 0.04, "Pb": 0.16, "Ta": 0.0}, "lowest_empty_state_shares": {"O": 0.39, "Si": 0.03, "Hf": 0.0, "Pb": 0.58, "Ta": 0.0}, "threshold_shift_V": -1.271, "largest_force_left_eV_per_angstrom": 0.119, "dopants": {"Pb": {"effective_coordination_number": 3.03, "oxygen_bond_angstrom": 2.319, "share_of_its_oxygens_on_Si": 0.47, "share_of_its_oxygens_on_Hf": 0.47}, "Ta": {"effective_coordination_number": 4.15, "oxygen_bond_angstrom": 1.872, "share_of_its_oxygens_on_Si": 0.11, "share_of_its_oxygens_on_Hf": 0.67}}, "Si_O_Si_bridges": 43, "oxygens_on_one_Si": 10, "O_O_bonds": 0}, "structure_from_the_learned_potentials": {"cell_angstrom": [10.5, 10.5, 30.0], "elements": "O O O O O Si O Si O O O O Si O Si O Si O Si O O O O Si O Si Si Si O Si O O O Si O Si Si O Si Si O O Si O O Si O Si O O O O O O O Si Si O O O O Si O O O O O O Si O O Si O O O O Hf O Hf Hf Hf Hf O O O O O O O Hf O O O O O O Hf O Hf Hf O O O O O O Hf O O O O Hf O Hf O O O Hf O Hf O O O O Hf O O O O O Hf Hf Hf O O Hf Hf O O Hf O Hf Hf Hf O Pb Ta O O O Ta Pb O Pb Pb O O O Pb O Pb O O", "tags": "1110100010101001100111111110100100011111110100100011001110100000010000101121112222212122212111212212111121221121212122222211221222121111121121121111111111111111111", "positions_angstrom": [[3.931, 1.986, 10.416], [2.359, 7.792, 10.087], [5.694, 8.042, 11.161], [7.817, 4.798, 8.183], [0.72, 3.002, 9.847], [1.522, 1.25, 6.433], [5.402, 3.393, 7.926], [4.64, 0.647, 6.564], [6.184, 8.278, 15.09], [2.52, 8.545, 5.613], [4.292, 4.765, 9.929], [1.077, 5.396, 6.913], [4.351, 0.601, 9.635], [9.558, 6.74, 8.145], [8.636, 4.002, 7.027], [9.462, 1.048, 9.545], [2.053, 6.73, 11.25], [3.071, 0.876, 6.319], [10.462, 2.067, 8.786], [4.235, 9.525, 12.857], [0.972, 7.185, 12.328], [7.544, 6.729, 9.868], [5.313, 1.729, 12.681], [0.377, 4.292, 10.72], [0.478, 1.868, 14.238], [8.326, 8.981, 12.674], [5.513, 9.488, 11.9], [1.106, 8.886, 6.33], [6.054, 5.549, 11.73], [4.436, 5.568, 5.931], [0.708, 10.421, 5.87], [0.439, 0.952, 11.749], [4.964, 9.688, 5.93], [10.241, 6.297, 6.725], [1.336, 2.779, 5.827], [6.55, 7.278, 16.279], [4.475, 5.203, 11.473], [8.467, 1.614, 11.971], [3.962, 2.315, 12.067], [9.445, 0.666, 11.148], [3.502, 6.395, 11.918], [9.465, 4.978, 10.265], [2.011, 4.146, 6.459], [9.115, 9.589, 11.341], [1.316, 8.785, 7.957], [4.153, 4.334, 8.411], [2.554, 1.921, 12.733], [5.995, 3.208, 6.402], [0.04, 7.7, 5.947], [4.352, 5.691, 7.552], [1.542, 5.365, 10.525], [7.966, 7.397, 12.358], [7.597, 3.036, 6.296], [9.241, 5.176, 6.058], [3.026, 10.192, 9.546], [0.951, 2.148, 12.741], [6.832, 6.927, 11.3], [9.753, 3.099, 7.768], [6.941, 5.688, 15.896], [5.626, 4.54, 5.537], [3.855, 8.33, 7.852], [4.02, 8.399, 6.222], [4.667, 7.1, 5.486], [5.421, 1.825, 5.798], [1.115, 1.322, 7.978], [5.519, 10.487, 10.579], [2.792, 3.655, 7.813], [5.012, 0.698, 8.148], [2.661, 8.774, 8.874], [3.067, 4.83, 5.418], [4.047, 3.923, 12.325], [8.626, 5.834, 9.113], [9.471, 8.543, 20.243], [0.379, 3.3, 18.664], [2.254, 2.073, 24.581], [9.067, 3.706, 15.603], [3.89, 9.906, 20.322], [7.412, 5.611, 18.771], [7.504, 8.471, 24.154], [2.252, 5.884, 23.059], [0.504, 8.472, 24.157], [0.504, 3.22, 24.156], [7.504, 6.998, 22.766], [7.132, 8.031, 19.691], [0.503, 9.722, 22.572], [0.566, 0.645, 19.013], [0.504, 1.749, 22.767], [5.755, 7.326, 24.58], [0.504, 4.472, 22.574], [2.476, 6.797, 19.393], [9.252, 9.765, 24.528], [1.937, 8.683, 19.714], [5.754, 0.058, 20.855], [1.201, 4.599, 15.283], [9.253, 2.073, 24.58], [2.3, 2.632, 16.867], [4.004, 8.471, 24.157], [7.503, 1.748, 22.766], [9.31, 1.802, 18.942], [5.753, 5.884, 23.058], [7.831, 7.823, 17.156], [3.674, 0.535, 18.736], [5.839, 3.102, 20.333], [5.799, 5.626, 20.945], [2.253, 7.324, 24.583], [9.537, 5.775, 17.257], [5.753, 0.635, 23.056], [9.254, 7.324, 24.582], [2.327, 9.579, 15.988], [0.516, 6.23, 19.252], [4.002, 4.47, 22.575], [0.487, 9.81, 20.489], [7.503, 9.722, 22.57], [0.356, 4.496, 20.343], [4.002, 9.721, 22.573], [2.538, 3.092, 20.151], [2.251, 9.766, 24.531], [2.253, 0.636, 23.057], [0.504, 6.999, 22.767], [9.254, 0.636, 23.055], [5.754, 2.075, 24.581], [5.753, 4.516, 24.533], [9.251, 0.529, 20.927], [2.271, 5.561, 20.977], [7.504, 3.22, 24.157], [4.004, 1.748, 22.767], [9.139, 5.676, 20.802], [4.003, 6.997, 22.77], [7.501, 4.471, 22.573], [2.251, 4.515, 24.533], [7.508, 4.225, 20.375], [9.254, 5.885, 23.058], [7.614, 9.815, 20.386], [9.306, 9.133, 13.919], [10.266, 8.597, 17.607], [9.042, 7.129, 18.845], [4.193, 4.117, 20.557], [9.253, 4.514, 24.53], [2.26, 0.415, 21.017], [0.413, 2.789, 15.973], [5.754, 9.766, 24.53], [2.164, 1.815, 18.699], [5.684, 6.759, 19.175], [4.004, 3.22, 24.158], [5.279, 7.107, 17.266], [10.207, 5.759, 14.064], [1.322, 8.197, 16.618], [7.959, 0.267, 18.67], [7.93, 3.247, 18.275], [0.433, 3.66, 12.249], [8.172, 4.634, 16.929], [3.192, 4.786, 16.195], [0.772, 7.52, 15.018], [1.083, 9.224, 13.376], [4.731, 10.01, 14.97], [6.891, 9.762, 12.741], [9.813, 1.462, 16.955], [2.41, 6.822, 17.333], [8.541, 9.973, 16.404], [9.208, 3.146, 20.573], [6.762, 2.524, 11.14], [4.029, 5.362, 18.967], [4.254, 7.947, 19.908]]}, "structure_after_r2SCAN": {"cell_angstrom": [10.5, 10.5, 30.0], "elements": "O O O O O Si O Si O O O O Si O Si O Si O Si O O O O Si O Si Si Si O Si O O O Si O Si Si O Si Si O O Si O O Si O Si O O O O O O O Si Si O O O O Si O O O O O O Si O O Si O O O O Hf O Hf Hf Hf Hf O O O O O O O Hf O O O O O O Hf O Hf Hf O O O O O O Hf O O O O Hf O Hf O O O Hf O Hf O O O O Hf O O O O O Hf Hf Hf O O Hf Hf O O Hf O Hf Hf Hf O Pb Ta O O O Ta Pb O Pb Pb O O O Pb O Pb O O", "tags": "1110100010101001100111111110100100011111110100100011001110100000010000101121112222212122212111212212111121221121212122222211221222121111121121121111111111111111111", "positions_angstrom": [[3.93, 1.987, 10.412], [2.373, 7.781, 10.078], [5.692, 8.057, 11.143], [7.817, 4.798, 8.183], [0.721, 3.02, 9.836], [1.522, 1.25, 6.433], [5.402, 3.393, 7.926], [4.64, 0.647, 6.564], [6.175, 8.352, 15.094], [2.52, 8.545, 5.613], [4.281, 4.772, 9.925], [1.077, 5.396, 6.913], [4.354, 0.603, 9.636], [9.558, 6.74, 8.145], [8.636, 4.002, 7.027], [9.46, 1.065, 9.557], [2.055, 6.754, 11.27], [3.071, 0.876, 6.319], [10.462, 2.067, 8.786], [4.227, 9.537, 12.84], [1.007, 7.243, 12.362], [7.544, 6.735, 9.86], [5.279, 1.722, 12.695], [0.367, 4.299, 10.729], [0.474, 1.932, 14.272], [8.327, 8.993, 12.661], [5.513, 9.496, 11.898], [1.106, 8.886, 6.33], [6.054, 5.562, 11.719], [4.436, 5.568, 5.931], [0.708, 10.421, 5.87], [0.403, 0.963, 11.786], [4.964, 9.688, 5.93], [10.241, 6.297, 6.725], [1.336, 2.779, 5.827], [6.532, 7.398, 16.325], [4.477, 5.21, 11.467], [8.435, 1.607, 11.982], [3.941, 2.322, 12.063], [9.422, 0.673, 11.157], [3.507, 6.398, 11.92], [9.457, 4.98, 10.261], [2.011, 4.146, 6.459], [9.079, 9.598, 11.308], [1.316, 8.785, 7.957], [4.153, 4.334, 8.411], [2.523, 1.954, 12.713], [5.995, 3.208, 6.402], [0.04, 7.7, 5.947], [4.352, 5.691, 7.552], [1.523, 5.386, 10.565], [7.962, 7.409, 12.352], [7.597, 3.036, 6.296], [9.241, 5.176, 6.058], [3.028, 10.195, 9.54], [0.919, 2.173, 12.759], [6.831, 6.942, 11.29], [9.753, 3.099, 7.768], [6.917, 5.806, 15.962], [5.626, 4.54, 5.537], [3.855, 8.33, 7.852], [4.02, 8.399, 6.222], [4.667, 7.1, 5.486], [5.421, 1.825, 5.798], [1.115, 1.322, 7.978], [5.53, 10.5, 10.577], [2.792, 3.655, 7.813], [5.012, 0.698, 8.148], [2.661, 8.774, 8.874], [3.067, 4.83, 5.418], [4.061, 3.924, 12.313], [8.626, 5.834, 9.113], [9.493, 8.696, 20.269], [0.391, 3.452, 18.724], [2.279, 2.217, 24.622], [9.082, 3.856, 15.654], [3.929, 10.071, 20.353], [7.403, 5.75, 18.803], [7.529, 8.615, 24.195], [2.277, 6.028, 23.1], [0.528, 8.616, 24.198], [0.529, 3.364, 24.198], [7.529, 7.142, 22.807], [7.148, 8.173, 19.746], [0.528, 9.866, 22.613], [0.584, 0.796, 19.053], [0.529, 1.893, 22.808], [5.78, 7.47, 24.622], [0.529, 4.616, 22.615], [2.49, 6.952, 19.424], [9.276, 9.909, 24.569], [1.93, 8.858, 19.612], [5.782, 0.21, 20.894], [1.216, 4.696, 15.268], [9.277, 2.217, 24.621], [2.277, 2.77, 16.922], [4.029, 8.615, 24.199], [7.527, 1.892, 22.807], [9.325, 1.948, 19.0], [5.778, 6.028, 23.1], [7.803, 7.959, 17.201], [3.716, 0.716, 18.78], [5.841, 3.266, 20.368], [5.81, 5.782, 20.985], [2.278, 7.468, 24.624], [9.538, 5.91, 17.312], [5.777, 0.779, 23.097], [9.278, 7.468, 24.623], [2.296, 9.725, 16.051], [0.53, 6.374, 19.306], [4.026, 4.614, 22.616], [0.517, 9.951, 20.519], [7.528, 9.866, 22.612], [0.376, 4.642, 20.385], [4.026, 9.865, 22.614], [2.543, 3.253, 20.209], [2.276, 9.91, 24.572], [2.278, 0.78, 23.098], [0.529, 7.143, 22.808], [9.278, 0.78, 23.096], [5.778, 2.219, 24.622], [5.778, 4.66, 24.574], [9.285, 0.674, 20.959], [2.3, 5.731, 21.02], [7.528, 3.364, 24.198], [4.028, 1.892, 22.809], [9.139, 5.833, 20.829], [4.028, 7.141, 22.811], [7.526, 4.615, 22.614], [2.275, 4.659, 24.575], [7.516, 4.373, 20.425], [9.278, 6.029, 23.099], [7.642, 9.955, 20.43], [9.322, 9.159, 13.888], [10.223, 8.753, 17.611], [9.039, 7.26, 18.902], [4.199, 4.282, 20.603], [9.278, 4.658, 24.571], [2.282, 0.547, 21.046], [0.414, 2.904, 15.987], [5.779, 9.91, 24.571], [2.18, 1.963, 18.762], [5.689, 6.92, 19.224], [4.028, 3.364, 24.199], [5.26, 7.275, 17.317], [10.202, 5.896, 14.135], [1.324, 8.34, 16.704], [7.97, 0.406, 18.709], [7.945, 3.385, 18.332], [0.389, 3.666, 12.25], [8.168, 4.769, 16.986], [3.179, 4.919, 16.254], [0.807, 7.624, 15.1], [1.103, 9.274, 13.444], [4.74, 10.067, 14.946], [6.885, 9.764, 12.744], [9.818, 1.611, 17.002], [2.396, 6.929, 17.372], [8.523, 10.117, 16.484], [9.218, 3.298, 20.632], [6.741, 2.54, 11.178], [4.039, 5.52, 19.008], [4.256, 8.107, 19.96]]}, "run_times": ["melt and quench of 2 cells with the learned potential PET-MAD, 64 runs (163 atoms): 2,686 to 6,185 s each on 4 vCPUs (AMD EPYC).", "r²SCAN relaxation, 128 runs (163 atoms): 104 to 767 s each on 16 vCPUs (AMD EPYC, Intel Xeon).", "HSE06 single point, 4 runs (163 atoms): 394 to 766 s each on 16 vCPUs (AMD EPYC, Intel Xeon)."]}